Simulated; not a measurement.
{"formula": "CsRb3Se2", "space_group": "Pmc2_1", "property": "refractive index and optical absorption", "method": {"name": "r²SCAN+rVV10 by independent particles, moved to HSE06's gap, without excitons, local fields, phonons or spin–orbit coupling", "program": "dft", "known_error": "In our tests on 54 crystals with direct gaps over 1.2 eV, it missed the refractive index measured below the gap by 3% on average, while Abbe numbers were about a quarter too high, and absorption near the edge was often only half the measured."}, "notes": ["The onsets share the error of HSE06's gap. In our tests on 150 semiconductors to which it gave 1 to 4 eV, HSE06 missed the measured gap by 0.3 eV on average, and was up to about 1 eV too narrow in ionic ones.", "The remaining notes are on the crystal's structure and ground state.", "The gap in r²SCAN+rVV10 is typically 20 to 30% too narrow, by our tests."], "structure": {"cell": {"a": 5.334, "b": 10.258, "c": 8.539}, "sites": [["Cs", "2a", 0, 0.0663, 0], ["Rb", "2a", 0, 0.3259, 0.375], ["Rb", "2b", 0.5, 0.1758, 0.6795], ["Rb", "2b", 0.5, 0.4289, 0.0497], ["Se", "2a", 0, 0.362, 0.7722], ["Se", "2b", 0.5, 0.1443, 0.2797]], "relaxed_in": "r²SCAN+rVV10", "starting_structure": "a calculated one from the Alexandria database"}, "values": {"refractive_index_at_long_wavelengths": 1.93, "electronic_permittivity": 3.74, "refractive_index_at_589_nm": 2.04, "refractive_index_at_589_nm_by_polarisation": {"along a": 2.02, "along b": 2.05, "along c": 2.04}, "birefringence_at_long_wavelengths": 0.019, "birefringence_at_589_nm": 0.026, "abbe_number": 11, "onset_of_direct_absorption_at_1_per_μm_eV": 3.05, "onset_above_band_gap_eV": 0.23, "onset_of_direct_absorption_at_10_per_μm_eV": 3.87, "direct_absorption_at_589_nm_per_μm": 0, "efficiency_of_an_ideal_solar_cell_0.5_μm_thick_by_direct_absorption_percent": 4.0}, "ground_state": {"method": "r²SCAN+rVV10", "program": "dft", "energy_above_hull_meV_per_atom": 2, "magnetic_order": "none"}, "notes_on_the_results": {"notes": ["Every transition is moved up by 0.43 eV, which makes the least direct gap 2.82 eV, as in HSE06. That is also its band gap.", "The transition across r²SCAN+rVV10's least direct gap, at Γ, is weak: its Kane energy 2|p|²/m is 0.01 eV, as a mean over polarisations (0.04 along a, 0.00 along b and 0.00 along c). The first transition at that point whose mean Kane energy is 1 eV or more lies 0.14 eV higher.", "Some polarisation reaches 1 per μm at 2.97 eV, and at 3.13 eV all of them do, a spread of 0.16 eV. By axis, it is first reached at 3.11 eV along a, 3.13 eV along b and 2.97 eV along c.", "Up to 10 eV, the mean ε₂, smoothed by 0.1 eV, has a peak of 6.8 at 5.0 eV.", "Sunlight (AM1.5G) offers 2.9 mA/cm² above the band gap of 2.82 eV, of which a film 500 nm thick on a mirror, with no reflection at its front, absorbs 1.7. With only the radiative loss of a perfect absorber with that gap, a film's efficiency would be 4.0%."]}, "run_times": {"this_property": ["HSE06 single point with band energies (12 atoms, 45 k-points, bands at 7 k-points): 27 s on 32 vCPUs (AMD EPYC).", "r²SCAN+rVV10 single point with independent-particle optics (12 atoms, 54 k-points, 147 bands, k·p interpolation between the k-points): 85 s on 4 vCPUs (AMD EPYC).", "r²SCAN+rVV10 single point with independent-particle optics (12 atoms, 54 k-points, 1 k-point for the optics, 26 empty bands): 48 s on 4 vCPUs (AMD EPYC).", "Together these used 23 vCPU-minutes."]}}